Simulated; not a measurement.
{"formula": "MgGeO3", "space_group": "R-3", "property": "band gap's change with temperature", "method": {"name": "the non-adiabatic theory of Allen, Heine and Cardona, with r²SCAN's electrons and harmonic phonons from displaced atoms in a supercell, and a learned potential's thermal expansion", "program": "VASP 6.6.1, with our DFT code for the Born charges, the electronic permittivity and the expansion's effect on the gap; UPET 0.3.1 for the learned potentials; phonopy 4.13.0 to test the phonons; and our own scripts for the force constants, the longest polar waves, Fröhlich's estimate and the expansion", "known_error": "In our tests on tetrahedral group IV, III–V and II–VI semiconductors, 12 slopes near 300 K were typically 12% off measurement, mostly too gentle, and 15 zero-point shifts 40% off (most against the values in Miglio et al., arXiv:2011.12765), mostly too large in size, but other crystals may err far more: in LiH the method missed nearly all of the gap's measured fall from 0 to 300 K."}, "notes": ["Each shift, and each change of the cell, is from the static crystal, whose atoms are at rest. A band edge's shift is positive upward in energy. The edges' wave vectors are the ground state's, and a real or warm crystal may order its valleys otherwise. Excitons, spin–orbit coupling and the phonons' anharmonicity are left out.", "The thermal expansion is by the quasi-harmonic approximation to first order, in the learned potential PET-OMAD, on a structure that the potential relaxed and DFT didn't. Its strains are put on the cell that is given, and DFT gives their effect on the gap.", "Such potentials' expansions are typically 10 to 20% off measurement, and sometimes far more, and they often err on which axis expands more.", "The phonons were calculated in one supercell, of 80 atoms and with one wave vector for its electrons, and interpolated to a mesh of 16×16×16, with a correction for longer polar waves.", "A broadening of the levels by 20 meV leaves the polar phonons' part of the slope unsure by about 20%, and usually too steep.", "Fröhlich's binding, αħω, is what the field of the polar phonons alone would give a carrier at its band edge, and is only for comparison. Its mass is the square of the mean of √m over directions and over the edge's bands, a polar phonon's energy from the edge.", "A band edge's k is in the reciprocal vectors of the cell that is given.", "The gap at 300 K is the ground state's gap plus the shift, so it has that gap's error.", "The remaining notes are on the crystal's structure and ground state.", "The measured crystal that matches it was made under high pressure, and may be only metastable at normal pressure.", "A real form can lie above another if it is made at high pressure or temperature. DFT can also misrank two forms, as r²SCAN puts rutile above anatase, and hcp Co above bcc.", "The gap in r²SCAN is typically 20 to 30% too narrow, by our tests."], "caution": "The crystal's structure or ground state is in some doubt; see the notes after the results.", "structure": {"cell": {"a": 4.943, "c": 13.749}, "sites": [["Mg", "6c", 0, 0, 0.1415], ["Ge", "6c", 0, 0, 0.3463], ["O", "18f", 0.0175, 0.3759, 0.9227]], "relaxed_in": "r²SCAN", "starting_structure": "a measured one from the Crystallography Open Database"}, "values": {"slope_at_300_K_meV_per_K": -0.97, "zero_point_shift_meV": -703, "shift_at_300_K_meV": -836, "change_from_0_to_300_K_meV": -133, "band_gap_at_300_K_in_r²SCAN_eV": 4.02, "by_vibrations_at_a_fixed_lattice": {"slope_at_300_K_meV_per_K": -0.73, "zero_point_shift_meV": -603, "shift_at_300_K_meV": -701}, "by_thermal_expansion": {"slope_at_300_K_meV_per_K": -0.24, "zero_point_shift_meV": -100, "shift_at_300_K_meV": -135}, "valence_edge_at_a_fixed_lattice": {"at": "a point near k = (0.15, 0.14, 0.02)", "slope_at_300_K_meV_per_K": 0.45, "zero_point_shift_meV": 389, "shift_at_300_K_meV": 451}, "conduction_edge_at_a_fixed_lattice": {"at": "Γ", "slope_at_300_K_meV_per_K": -0.27, "zero_point_shift_meV": -215, "shift_at_300_K_meV": -251}, "frohlich_coupling": {"hole": 5.0, "electron": 1.5}, "frohlich_binding_meV": {"hole": 431, "electron": 129}, "frohlich_mass_m_e": {"hole": 4.0, "electron": 0.36}, "mean_electronic_permittivity": 3.4, "mean_static_permittivity": 10.0, "mean_polar_phonon_meV": 87, "mean_phonon_meV": 53, "rms_displacement_along_one_axis_pm": {"O": {"0 K": 4.9, "300 K": 6.4}, "Mg": {"0 K": 4.8, "300 K": 6.7}, "Ge": {"0 K": 3.2, "300 K": 5.3}}, "volume_change_in_a_learned_potential_percent": {"0 K": 0.94, "300 K": 1.28}, "axes_change_at_300_K_in_a_learned_potential_percent": {"a": 0.43, "c": 0.42}}, "measured": ["Measured on MgGeO3 (Pbca): optical gap 5.68 eV (polycrystal, 295 K, diffuse reflectance).", "Measured on MgGeO3 (Pbca): static permittivity 6.8 (polycrystal, microwave dielectric measurement)."], "ground_state": {"method": "r²SCAN", "program": "our DFT code", "energy_above_hull_meV_per_atom": 9, "band_gap_eV": 4.86, "magnetic_order": "none"}, "notes_on_the_results": {"notes": ["A second learned potential, PET-MAD, gives its own expansion, likewise of a structure that it relaxed, which moves the gap by −97 meV at 0 K and −129 meV at 300 K, with a slope of −0.223 meV/K.", "Halving that mesh moves the shifts at 0 and 300 K by 20 and 17 meV, and the slope by 0.03 meV/K.", "In VASP's runs for the vibrations, the gap between the wave vectors of the ground state's edges is 4.80 eV before any shift.", "The remaining notes are on the crystal's structure and ground state.", "The crystal lies 9 meV per atom above another structure of this formula, a measured one (COD 9000963) in space group C2/c."]}, "run_times": {"this_property": ["Our DFT code, r²SCAN single point, 8 runs (10 atoms): from 5 s (100 k-points) to 16 s (432 k-points) on 4 vCPUs (AMD EPYC), summing to 1.7 min.", "Our DFT code, r²SCAN DFPT permittivity and Born charges with their ground state (10 atoms, 100 k-points, further k-points of its own for the field's response): 8 s on 16 vCPUs (AMD EPYC).", "The learned potential PET-OMAD, relaxation, and quasi-harmonic phonons in supercells (10-atom unit cell): 76 s on 4 vCPUs (AMD EPYC).", "Our DFT code, r²SCAN single point with band energies, 11 runs (10 atoms): from 5 s (100 k-points, bands at 1 k-point) to 9 s (98 k-points, bands at 42 k-points) on 4 vCPUs (AMD EPYC), summing to 78 s.", "The learned potential PET-MAD, relaxation, and quasi-harmonic phonons in supercells (10-atom unit cell): 1.8 min on 4 vCPUs (AMD EPYC)."]}}